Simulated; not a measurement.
{"formula": "AgPd3Se6", "space_group": "P2_1/m", "property": "electric field gradients and quadrupole couplings", "method": {"name": "r²SCAN", "program": "dft", "known_error": "In our tests on 74 crystals, 83 quadrupole couplings of various elements lay typically 10% from the measured ones, and within 25% four times in five, though small ones can be far off."}, "notes": ["The gradients are for atoms at rest. Vzz is the tensor's principal value of largest size. A site's number counts its element's sites in the structure's order.", "The remaining notes are on the crystal's structure and ground state.", "r²SCAN puts Cu's and Ag's filled d levels too high, so such a compound's gap is typically 0.6 to 1.1 eV too narrow, and can close."], "caution": "Some of these results are doubtful; see the notes after them.", "values": {"sites": {"Ag": {"Vzz_1e21_V_per_m2": -6.44, "asymmetry": 0.27, "Vzz_axis": "at 14° to its shortest bond (to Se)"}, "Pd1": {"Vzz_1e21_V_per_m2": null}, "Pd2": {"Vzz_1e21_V_per_m2": null}, "Pd3": {"Vzz_1e21_V_per_m2": null}, "Se1": {"Vzz_1e21_V_per_m2": -14.2, "asymmetry": 0.11}, "Se2": {"Vzz_1e21_V_per_m2": 3.3, "asymmetry": 0.02}, "Se3": {"Vzz_1e21_V_per_m2": 8.64, "asymmetry": 0.21}, "Se4": {"Vzz_1e21_V_per_m2": 8.99, "asymmetry": 0.34}, "Se5": {"Vzz_1e21_V_per_m2": 30.4, "asymmetry": 0.04}, "Se6": {"Vzz_1e21_V_per_m2": 39.8, "asymmetry": 0.06}}}, "structure": {"cell": {"a": 11.011, "b": 3.677, "c": 11.09, "beta": 95.87}, "sites": [["Ag", "2e", 0.1538, 0.25, 0.4873], ["Pd", "2e", 0.1066, 0.25, 0.2302], ["Pd", "2e", 0.3623, 0.25, 0.9096], ["Pd", "2e", 0.5313, 0.25, 0.3653], ["Se", "2e", -0.0132, 0.25, 0.6609], ["Se", "2e", 0.3236, 0.25, 0.6726], ["Se", "2e", 0.4893, 0.25, 0.1262], ["Se", "2e", 0.6111, 0.25, 0.5877], ["Se", "2e", 0.789, 0.25, 0.0603], ["Se", "2e", 0.775, 0.25, 0.843]], "relaxed_in": "r²SCAN", "starting_structure": "a calculated one from the Alexandria database"}, "ground_state": {"method": "r²SCAN", "program": "dft", "energy_above_hull_meV_per_atom": 62, "magnetic_order": "none"}, "notes_on_the_results": {"notes": ["In 10²¹ V/m², Vzz comes out as −4.4 (asymmetry 0.66) at Pd1, −1.1 (asymmetry 0.90) at Pd2 and +1.88 (asymmetry 0.51) at Pd3. That isn't given as a value, since it's what is left of large parts that cancel, on which our codes have disagreed.", "By Löwdin's projections, Ag's d orbitals hold 9.86 electrons, and dxy + dx²−y² − (dxz + dyz)/2 − dz² is +0.04, with z along the axis of Vzz. These counts move charge from anions to cations, so they compare only between sites with like neighbours, and to about 0.03 electron. A positive imbalance makes Vzz more positive, but uneven p orbitals, which aren't counted, often outweigh it.", "At Se1, Se2, Se3, Se4, Se5 and Se6, a coarser mesh of k-points may change the gradient by up to a quarter, or by 0.04 × 10²¹ V/m² where it is small.", "Where the asymmetry is near 1, Vzz's sign and axis say little.", "The remaining notes are on the crystal's structure and ground state.", "The crystal's relaxation moved far from the starting structure."]}, "run_times": {"this_property": ["r²SCAN single point with electric field gradients, 2 runs (20 atoms): 15 s (210 k-points) and 29 s (432 k-points) on 16 vCPUs (AMD EPYC).", "r²SCAN single point (20 atoms, 210 k-points): 23 s on 16 vCPUs (AMD EPYC).", "Together these used 18 vCPU-minutes."]}}